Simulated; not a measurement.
{"formula": "Ba3AcSb3", "space_group": "Cc", "property": "electric field gradients and quadrupole couplings", "method": {"name": "r²SCAN+rVV10", "program": "dft", "known_error": "In our tests on 74 crystals, 83 quadrupole couplings of various elements lay typically 10% from the measured ones, and within 25% four times in five, though small ones can be far off."}, "notes": ["The gradients are for atoms at rest. Vzz is the tensor's principal value of largest size. A coupling is the size of eQVzz/h, for the isotope's tabulated quadrupole moment Q (Stone, IAEA, INDC(NDS)-0833, 2021). A site's number counts its element's sites in the structure's order.", "Spin–orbit coupling is left out, which can move the gradients at and beside Sb. In our tests it moved some heavy elements' by next to nothing, and Bi's in Bi₂Se₃ by over half.", "We haven't compared a gradient at Ac with measurement, so the known error doesn't cover it.", "The remaining notes are on the crystal's structure and ground state.", "Without spin–orbit coupling, a narrow gap in r²SCAN+rVV10 of a compound of Sb, Te, Hg or Tl can be too wide as well as too narrow.", "With spin–orbit coupling a gap in r²SCAN+rVV10 is usually too narrow, so it needn't be nearer the real one than the gap without."], "caution": "Some of these results are doubtful; see the notes after them.", "structure": {"cell": {"a": 10.359, "b": 14.55, "c": 8.982, "beta": 125.05}, "sites": [["Ba", "4a", 0, 0.0034, 0], ["Ba", "4a", 0.1007, 0.2478, 0.2207], ["Ba", "4a", 0.3064, 0.1804, 0.8441], ["Ac", "4a", 0.0659, 0.4274, 0.8555], ["Sb", "4a", 0.2357, 0.3837, 0.6056], ["Sb", "4a", 0.3208, 0.0589, 0.4881], ["Sb", "4a", 0.4213, 0.3084, 0.222]], "relaxed_in": "r²SCAN+rVV10", "starting_structure": "a guess, made by putting other elements into another crystal's structure, and relaxing or resizing it with learned potentials"}, "values": {"sites": {"Ba1": {"Vzz_1e21_V_per_m2": -4.46, "asymmetry": 0.91, "isotope": "137Ba", "quadrupole_coupling_size_MHz": 25.4, "highest_NQR_line_MHz": 14.3}, "Ba2": {"Vzz_1e21_V_per_m2": -4.75, "asymmetry": 0.65, "isotope": "137Ba", "quadrupole_coupling_size_MHz": 27.1, "highest_NQR_line_MHz": 14.5}, "Ba3": {"Vzz_1e21_V_per_m2": -5.75, "asymmetry": 0.68, "isotope": "137Ba", "quadrupole_coupling_size_MHz": 32.8, "highest_NQR_line_MHz": 17.6}, "Ac": {"Vzz_1e21_V_per_m2": -10.5, "asymmetry": 0.03}, "Sb1": {"Vzz_1e21_V_per_m2": 6.08, "asymmetry": 0.48, "Vzz_axis": "at 84° to its shortest bond (to Ac)", "isotope": "121Sb", "quadrupole_coupling_size_MHz": 79.8, "highest_NQR_line_MHz": 23.0}, "Sb2": {"Vzz_1e21_V_per_m2": 4.09, "asymmetry": 0.14, "Vzz_axis": "at 79° to its shortest bond (to Ac)", "isotope": "121Sb", "quadrupole_coupling_size_MHz": 53.7, "highest_NQR_line_MHz": 16.1}, "Sb3": {"Vzz_1e21_V_per_m2": 7.96, "asymmetry": 0.06, "Vzz_axis": "at 83° to its shortest bond (to Ba)", "isotope": "121Sb", "quadrupole_coupling_size_MHz": 105, "highest_NQR_line_MHz": 31.3}}}, "ground_state": {"method": "r²SCAN+rVV10", "program": "dft", "energy_above_hull_meV_per_atom": 0, "magnetic_order": "none"}, "notes_on_the_results": {"notes": ["By Löwdin's projections, Sb1's p orbital along the axis of Vzz holds 1.29 electrons, and the two across it 1.31 each on average; Sb2's p orbital along the axis of Vzz holds 1.30 electrons, and the two across it 1.31 each on average; Sb3's p orbital along the axis of Vzz holds 1.28 electrons, and the two across it 1.32 each on average. These counts move charge from anions to cations, so they compare only between sites with like neighbours, and to about 0.03 electron. In our tests an imbalance of under 0.2 electron followed the gradient poorly.", "Where the asymmetry is near 1, Vzz's sign and axis say little."]}, "run_times": {"this_property": ["r²SCAN+rVV10 single point with electric field gradients (14 atoms, 72 k-points): 20 s on 16 vCPUs (AMD EPYC).", "r²SCAN+rVV10 single point (14 atoms, 72 k-points): 52 s on 16 vCPUs (Intel Xeon).", "Together these used 19 vCPU-minutes."]}}